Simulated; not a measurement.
{"material": "amorphous SiO₂/largely crystalline HfO₂ with an oxide layer of 50% Lu and 50% Mo", "family": "dipole layers between amorphous silica and largely crystalline hafnia", "design": {"dopant": "Lu", "codopant": "Mo", "share": 50}, "added_cations_1e14_per_cm2": {"Lu": 3.63, "Mo": 3.63}, "method": "Learned potentials made this structure. NEP89 quenched the two films, and PET-MAD relaxed them, and then, with every mass set to 25 u, melted the middle of the stack at 5000 K, held it at 3200 K for 4.5 ps, cooled it to 1400 K in 9 ps and then to 100 K, and relaxed it. r²SCAN at 500 eV (PAW, Γ point, dipole correction) then relaxed it for up to 12 steps, towards 0.12 eV/Å. Atoms tagged 0 stayed where the potentials put them, and those tagged 2 moved as one body. The undoped stacks' and crystalline oxides' values were calculated beforehand in the DFT code, with the same PAW files. A threshold shift is the vacuum step of a blank, which is the same stack with a layer of HfO₂, less this stack's.", "check_against_measurements": "This method missed its check: for six elements, differences between mean shifts were 0.32 V off, where 0.25 was allowed and predicting no change gives 0.44. That supports a large change's direction, and not its size. The other quantities are unchecked. No measured shift was compared for Lu. No measured shift was compared for Mo.", "limits": "There is no silicon channel, gate metal or fixed charge, and the layer was put at the interface by hand. The potentials have no explicit long-range electrostatics. PET-MAD's energies favour large dipoles more than r²SCAN's do, so it probably exaggerates differences between layers. The slab's free faces can set its gap. The melt's height is fixed by an assumed volume for each oxide, which the added thickness mostly repeats.", "note": "This is one small glass. Its step scatters from glass to glass by 0.6 to 1.2 V, depending on the layer, so only the mean of many is a prediction. A state's shares are as the DFT code divides it among the atoms, and another division would give other shares.", "zero_of_the_shifts": "The blank only adds HfO₂ to HfO₂, which should shift nothing, yet its vacuum step lies 0.26 ± 0.05 V from that of the stack with no layer, for an unknown cause. So the zero of these shifts is unsure by about that much, and those from the blank were mostly more negative than the measured ones. This layer's mean shift is negative from the blank and positive from the stack with no layer, so the calculation doesn't show which way it moves a threshold.", "threshold_shift_of_all_cells_V": {"mean": -0.122, "standard_error": 0.081, "cells": 127, "mean_from_the_stack_with_no_layer": 0.147}, "r2SCAN": {"vacuum_step_hafnia_less_silica_eV": -0.785, "slab_gap_eV": 2.67, "highest_filled_state_shares": {"O": 0.95, "Si": 0.0, "Hf": 0.05, "Lu": 0.0, "Mo": 0.0}, "lowest_empty_state_shares": {"O": 0.4, "Si": 0.01, "Hf": 0.0, "Lu": 0.02, "Mo": 0.57}, "threshold_shift_V": -0.889, "largest_force_left_eV_per_angstrom": 0.09, "dopants": {"Lu": {"effective_coordination_number": 4.96, "oxygen_bond_angstrom": 2.204, "share_of_its_oxygens_on_Si": 0.41, "share_of_its_oxygens_on_Hf": 0.29}, "Mo": {"effective_coordination_number": 3.89, "oxygen_bond_angstrom": 1.793, "share_of_its_oxygens_on_Si": 0.18, "share_of_its_oxygens_on_Hf": 0.35}}, "Si_O_Si_bridges": 44, "oxygens_on_one_Si": 8, "O_O_bonds": 0}, "structure_from_the_learned_potentials": {"cell_angstrom": [10.5, 10.5, 30.0], "elements": "O O O Si O O O Si Si Si O O O O Si O O O O O O O O O O Si Si O O O Si Si O Si O O Si O O O Si Si Si O Si O O Si O O O O O O O O Si O Si O O Si Si O Si O Si Si O Si O O O Hf O O Hf O O Hf O O O Hf O O Hf Hf Hf O O Hf Hf O O O Hf Hf O O O O O O O Hf O Hf Hf Hf O O O O O O O Hf O O Hf O O Hf O Hf O O O Hf Hf O Hf O O O O O O O O Hf Hf O O O Lu Lu O O O Mo Mo O O O O Lu O Lu O Mo O O O O O O Mo O", "tags": "10011101101011011000001010011010111000100000101001110010001011000011011122122111111212222111221121222212211112121222111122112111111121211222212111111111111111111111111111", "positions_angstrom": [[6.956, 0.554, 11.635], [8.244, 7.063, 5.153], [1.873, 1.411, 6.972], [3.389, 5.481, 11.114], [0.355, 6.55, 13.496], [2.227, 6.02, 10.106], [1.326, 9.439, 7.241], [7.892, 6.599, 10.902], [9.779, 2.67, 9.592], [7.905, 9.722, 8.448], [6.018, 2.568, 9.772], [9.821, 8.393, 6.431], [7.682, 8.208, 11.106], [1.712, 2.528, 13.014], [4.308, 3.884, 6.361], [1.059, 0.263, 11.718], [8.502, 1.874, 10.147], [9.495, 9.501, 8.778], [7.973, 9.884, 5.238], [5.726, 4.216, 5.638], [7.394, 2.097, 5.505], [3.8, 10.243, 7.466], [10.33, 1.748, 15.398], [7.485, 3.846, 7.554], [7.609, 6.031, 9.398], [7.238, 3.66, 5.942], [0.405, 1.994, 6.721], [2.725, 5.184, 12.559], [7.005, 5.762, 11.926], [1.698, 5.361, 7.708], [4.297, 8.018, 12.274], [2.68, 9.256, 8.089], [4.073, 4.144, 10.508], [1.793, 9.433, 11.19], [6.949, 3.112, 12.08], [7.784, 0.582, 7.568], [1.443, 4.853, 6.178], [3.001, 4.612, 5.667], [10.021, 10.347, 17.836], [8.394, 4.509, 5.163], [8.338, 4.94, 8.412], [3.43, 1.327, 7.362], [1.965, 6.646, 8.647], [0.536, 7.417, 8.704], [6.722, 9.543, 11.082], [4.382, 4.26, 7.965], [9.38, 4.226, 9.427], [0.031, 8.687, 7.834], [7.431, 8.528, 7.41], [2.349, 9.605, 9.668], [2.952, 8.905, 12.172], [5.433, 9.091, 11.9], [0.649, 3.451, 6.085], [0.347, 5.81, 5.374], [6.702, 9.811, 9.494], [4.195, 2.248, 6.274], [9.213, 5.822, 5.689], [9.158, 5.789, 7.316], [7.086, 4.484, 12.948], [9.852, 1.128, 5.841], [8.997, 4.161, 16.126], [0.608, 1.737, 12.164], [8.248, 0.815, 6.014], [3.086, 7.684, 8.028], [8.273, 8.459, 5.994], [10.147, 2.132, 8.117], [10.264, 7.496, 12.337], [4.612, 3.24, 9.274], [3.798, 1.894, 8.834], [7.075, 2.034, 10.916], [0.678, 8.276, 11.292], [4.381, 6.765, 11.241], [9.225, 0.996, 22.571], [5.301, 9.832, 23.272], [3.215, 6.597, 18.831], [4.027, 2.69, 24.47], [5.5, 6.153, 22.959], [4.477, 4.191, 18.916], [10.335, 10.272, 20.564], [3.313, 4.618, 20.503], [5.23, 8.155, 18.843], [9.584, 2.896, 18.743], [0.674, 4.109, 14.659], [2.921, 7.716, 24.216], [1.587, 2.76, 17.054], [1.133, 4.366, 22.776], [5.394, 2.62, 22.929], [7.854, 0.953, 24.108], [0.463, 6.362, 22.759], [4.805, 0.84, 18.846], [7.799, 8.989, 20.171], [5.54, 5.884, 18.46], [2.68, 4.369, 24.079], [3.482, 9.67, 24.664], [8.875, 3.57, 22.258], [9.555, 7.916, 22.165], [0.062, 2.564, 23.036], [3.519, 0.782, 20.408], [6.1, 8.101, 23.761], [6.949, 5.94, 24.457], [3.887, 4.273, 22.434], [6.415, 4.338, 22.552], [7.354, 1.147, 19.464], [8.815, 9.474, 24.07], [1.226, 8.311, 23.306], [8.527, 7.174, 20.384], [5.164, 2.432, 20.867], [3.205, 7.683, 17.041], [0.975, 6.459, 19.287], [8.076, 7.575, 23.631], [2.333, 6.403, 15.818], [9.223, 2.623, 24.589], [1.638, 4.538, 19.307], [1.55, 2.699, 24.642], [1.651, 6.124, 24.52], [1.205, 0.707, 23.101], [7.549, 6.281, 18.808], [6.259, 9.855, 19.47], [9.391, 8.677, 13.136], [7.284, 6.824, 21.938], [10.312, 9.803, 22.508], [3.954, 7.743, 22.558], [1.841, 0.703, 18.95], [1.096, 2.651, 19.066], [6.238, 0.01, 24.847], [8.509, 4.509, 18.082], [4.182, 9.118, 16.227], [2.693, 2.602, 20.443], [9.714, 2.104, 12.906], [3.812, 7.859, 20.488], [5.918, 2.675, 19.071], [5.091, 9.643, 21.054], [7.987, 4.266, 23.955], [8.652, 4.393, 13.5], [6.518, 0.892, 22.543], [2.174, 6.467, 21.111], [10.032, 8.076, 15.95], [6.748, 2.705, 24.438], [9.379, 5.999, 23.967], [3.904, 0.894, 22.594], [4.106, 5.981, 24.478], [8.71, 2.305, 20.579], [2.78, 1.089, 24.24], [7.509, 3.734, 19.875], [2.376, 0.828, 15.15], [7.753, 7.041, 14.842], [0.267, 5.87, 15.733], [3.976, 5.317, 14.484], [2.552, 9.409, 20.458], [10.121, 5.87, 20.761], [9.453, 6.425, 11.391], [1.887, 2.434, 15.288], [9.089, 2.838, 14.765], [10.223, 5.74, 17.834], [4.998, 6.514, 16.573], [7.633, 2.034, 14.975], [6.555, 4.189, 17.608], [0.581, 4.504, 12.656], [7.511, 9.59, 15.403], [5.707, 8.178, 15.343], [1.568, 8.373, 18.026], [8.745, 8.462, 14.858], [10.198, 8.055, 19.486], [0.458, 2.653, 10.74], [0.191, 2.362, 20.924], [3.358, 3.405, 15.101], [5.889, 4.695, 13.969], [4.956, 6.064, 20.704], [0.592, 9.738, 18.971], [4.54, 7.448, 13.763]]}, "structure_after_r2SCAN": {"cell_angstrom": [10.5, 10.5, 30.0], "elements": "O O O Si O O O Si Si Si O O O O Si O O O O O O O O O O Si Si O O O Si Si O Si O O Si O O O Si Si Si O Si O O Si O O O O O O O O Si O Si O O Si Si O Si O Si Si O Si O O O Hf O O Hf O O Hf O O O Hf O O Hf Hf Hf O O Hf Hf O O O Hf Hf O O O O O O O Hf O Hf Hf Hf O O O O O O O Hf O O Hf O O Hf O Hf O O O Hf Hf O Hf O O O O O O O O Hf Hf O O O Lu Lu O O O Mo Mo O O O O Lu O Lu O Mo O O O O O O Mo O", "tags": "10011101101011011000001010011010111000100000101001110010001011000011011122122111111212222111221121222212211112121222111122112111111121211222212111111111111111111111111111", "positions_angstrom": [[6.973, 0.569, 11.624], [8.244, 7.063, 5.153], [1.873, 1.411, 6.972], [3.424, 5.492, 11.096], [0.378, 6.526, 13.471], [2.237, 5.997, 10.097], [1.326, 9.439, 7.241], [7.924, 6.616, 10.886], [9.79, 2.673, 9.582], [7.905, 9.722, 8.448], [6.032, 2.56, 9.748], [9.821, 8.393, 6.431], [7.731, 8.229, 11.056], [1.778, 2.496, 12.938], [4.308, 3.884, 6.361], [1.061, 0.234, 11.683], [8.52, 1.869, 10.135], [9.495, 9.501, 8.778], [7.973, 9.884, 5.238], [5.726, 4.216, 5.638], [7.394, 2.097, 5.505], [3.8, 10.243, 7.466], [10.387, 1.69, 15.288], [7.485, 3.846, 7.554], [7.608, 6.028, 9.394], [7.238, 3.66, 5.942], [0.405, 1.994, 6.721], [2.79, 5.188, 12.548], [7.046, 5.804, 11.937], [1.698, 5.361, 7.708], [4.344, 8.011, 12.263], [2.68, 9.256, 8.089], [4.107, 4.152, 10.499], [1.838, 9.42, 11.19], [6.988, 3.155, 12.026], [7.784, 0.582, 7.568], [1.443, 4.853, 6.178], [3.001, 4.612, 5.667], [10.137, 10.278, 17.766], [8.394, 4.509, 5.163], [8.338, 4.94, 8.412], [3.43, 1.327, 7.362], [1.965, 6.646, 8.647], [0.536, 7.417, 8.704], [6.756, 9.555, 11.077], [4.382, 4.26, 7.965], [9.38, 4.226, 9.425], [0.031, 8.687, 7.834], [7.431, 8.528, 7.41], [2.371, 9.606, 9.666], [3.02, 8.932, 12.166], [5.511, 9.067, 11.937], [0.649, 3.451, 6.085], [0.347, 5.81, 5.374], [6.698, 9.822, 9.49], [4.195, 2.248, 6.274], [9.213, 5.822, 5.689], [9.158, 5.789, 7.316], [7.16, 4.5, 12.928], [9.852, 1.128, 5.841], [9.078, 4.105, 16.063], [0.658, 1.726, 12.098], [8.248, 0.815, 6.014], [3.086, 7.684, 8.028], [8.273, 8.459, 5.994], [10.147, 2.132, 8.117], [10.295, 7.489, 12.324], [4.624, 3.234, 9.27], [3.798, 1.894, 8.834], [7.093, 2.044, 10.898], [0.758, 8.235, 11.3], [4.399, 6.793, 11.185], [9.339, 0.909, 22.488], [5.415, 9.745, 23.188], [3.331, 6.512, 18.761], [4.141, 2.603, 24.386], [5.614, 6.066, 22.876], [4.584, 4.108, 18.846], [10.436, 10.206, 20.478], [3.418, 4.529, 20.427], [5.334, 8.061, 18.739], [9.691, 2.808, 18.665], [0.741, 4.049, 14.602], [3.035, 7.628, 24.132], [1.661, 2.68, 16.957], [1.247, 4.279, 22.693], [5.508, 2.533, 22.846], [7.969, 0.866, 24.024], [0.577, 6.275, 22.676], [4.909, 0.749, 18.761], [7.893, 8.908, 20.094], [5.639, 5.799, 18.398], [2.795, 4.282, 23.995], [3.596, 9.583, 24.581], [8.983, 3.472, 22.175], [9.667, 7.837, 22.081], [0.176, 2.477, 22.953], [3.636, 0.7, 20.327], [6.214, 8.014, 23.678], [7.063, 5.853, 24.373], [4.001, 4.186, 22.35], [6.529, 4.251, 22.469], [7.459, 1.052, 19.384], [8.929, 9.387, 23.986], [1.34, 8.223, 23.223], [8.638, 7.107, 20.306], [5.271, 2.333, 20.779], [3.305, 7.607, 16.988], [1.078, 6.371, 19.23], [8.19, 7.487, 23.547], [2.412, 6.323, 15.775], [9.337, 2.536, 24.505], [1.756, 4.454, 19.213], [1.664, 2.612, 24.558], [1.765, 6.037, 24.437], [1.319, 0.62, 23.017], [7.646, 6.192, 18.751], [6.366, 9.765, 19.364], [9.426, 8.669, 13.11], [7.402, 6.737, 21.853], [10.426, 9.716, 22.424], [4.068, 7.656, 22.474], [1.961, 0.628, 18.865], [1.201, 2.571, 18.994], [6.352, -0.077, 24.764], [8.602, 4.423, 18.028], [4.275, 9.05, 16.176], [2.805, 2.517, 20.358], [9.767, 2.126, 12.818], [3.924, 7.783, 20.416], [6.021, 2.579, 18.983], [5.206, 9.552, 20.958], [8.101, 4.179, 23.871], [8.731, 4.388, 13.439], [6.632, 0.804, 22.459], [2.288, 6.384, 21.037], [10.14, 7.984, 15.934], [6.862, 2.618, 24.354], [9.493, 5.912, 23.883], [4.018, 0.806, 22.51], [4.22, 5.894, 24.395], [8.822, 2.203, 20.494], [2.894, 1.002, 24.156], [7.607, 3.628, 19.8], [2.413, 0.764, 15.041], [7.839, 6.972, 14.802], [0.344, 5.804, 15.702], [4.063, 5.277, 14.504], [2.654, 9.322, 20.382], [10.229, 5.781, 20.69], [9.488, 6.438, 11.352], [1.953, 2.376, 15.198], [9.157, 2.806, 14.687], [10.302, 5.673, 17.791], [5.09, 6.439, 16.483], [7.698, 1.998, 14.851], [6.656, 4.105, 17.535], [0.627, 4.487, 12.603], [7.625, 9.503, 15.468], [5.807, 8.133, 15.289], [1.679, 8.304, 17.957], [8.845, 8.386, 14.857], [10.321, 7.981, 19.428], [0.511, 2.643, 10.676], [0.306, 2.274, 20.842], [3.44, 3.324, 14.999], [5.983, 4.676, 13.972], [5.066, 5.983, 20.615], [0.712, 9.668, 18.9], [4.59, 7.394, 13.727]]}, "run_times": ["melt and quench of 2 cells with the learned potential PET-MAD, 64 runs (170 atoms): 2,502 to 6,261 s each on 4 vCPUs (AMD EPYC, Intel Xeon).", "r²SCAN relaxation, 128 runs (170 atoms): 121 to 1,230 s each on 16 vCPUs (AMD EPYC, Intel Xeon).", "HSE06 single point, 4 runs (170 atoms): 420 to 879 s each on 16 vCPUs (AMD EPYC)."]}